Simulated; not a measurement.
{"formula": "Hf3NbZn4", "space_group": "P4/mmm", "property": "orbital make-up of the electronic states", "method": {"name": "r²SCAN, with Löwdin's projections of the states", "program": "our DFT code", "known_error": "In our tests on 61 crystals, our DFT code and VASP agreed within 0.05 eV on a centre and 1 point on a share nine times in ten, but another choice of orbitals often changes a share by 10 to 60% of itself, and typically moves a centre by 0.1 eV, or by 0.3 for an early metal's d and 0.7 for a metal's p."}, "notes": ["Our DFT code projects the states on free atoms' orbitals, made orthogonal by Löwdin's method, and our own script averages over energy, so counts and shares are approximate.", "A shell's centre is the mean energy of the middle 80% of its filled states, over all its element's atoms, and its marks are the means around their 10% and 90% points. Its count includes its share of the bonds, so a formally empty shell has one too.", "In our tests against measurement (in arXiv:1505.05245 and arXiv:2007.11150), r²SCAN put the d states of Zn and Cd 1.6 to 3.2 eV too high.", "Energies are from the Fermi level, and states are counted down to −17 eV. A shell may have gaps between its marks, so its centre is a mean and needn't be a level. Weight in a distant band can pull a mark far out, and the centre too.", "Densities of states are of both spins, and are converged to about 5%, except beside narrow peaks and in dips. Those at the Fermi level are averaged over about 0.1 eV, so beside a steep edge they take in its tail.", "The rest of the states lies in shells that aren't named, such as most elements' outer s, or in no orbital, as between the atoms. Most metals' empty p shells aren't projected on, so their neighbours' counts and shares take in part of that weight.", "These states are calculated without spin–orbit coupling, which would split Hf 5d."], "caution": "The crystal's structure or ground state is in some doubt; see the notes after the results.", "values": {"filled_shells": {"Hf 5d": {"electrons_per_atom": 3.6, "centre_eV": -2.06, "lower_mark_eV": -5.6, "upper_mark_eV": -0.4}, "Nb 4d": {"electrons_per_atom": 4.8, "centre_eV": -1.99, "lower_mark_eV": -5.3, "upper_mark_eV": -0.5}, "Zn 3d": {"electrons_per_atom": 9.9, "centre_eV": -7.47, "lower_mark_eV": -7.7, "upper_mark_eV": -7.2}}, "states_at_the_fermi_level_per_eV_per_atom": 0.24, "mean_states_per_eV_per_atom_in_ranges_from_the_fermi_level": {"−1.5 to 0 eV": 0.72, "−0.3 to 0 eV": 0.46, "0 to 0.3 eV": 0.4, "0 to 1.5 eV": 0.62}, "shares_at_the_fermi_level_percent": {"Hf 5d": 61, "Nb 4d": 22, "Zn 3d": 1, "the rest": 16}, "states_at_the_fermi_level_per_eV_per_atom_of_its_element": {"Hf 5d": 0.39, "Nb 4d": 0.42, "Zn 3d": 0.007}}, "structure": {"cell": {"a": 3.336, "c": 12.397}, "sites": [["Hf", "1a", 0, 0, 0], ["Hf", "2g", 0, 0, 0.2579], ["Nb", "1b", 0, 0, 0.5], ["Zn", "2h", 0.5, 0.5, 0.1296], ["Zn", "2h", 0.5, 0.5, 0.3834]], "relaxed_in": "r²SCAN", "starting_structure": "a calculated one from the Alexandria database"}, "ground_state": {"method": "r²SCAN", "program": "our DFT code", "energy_above_hull_meV_per_atom": 71, "magnetic_order": "antiferromagnetic"}, "notes_on_the_results": {"notes": ["Within 1.5 eV of the Fermi level the density of states, per eV and atom and averaged over about 0.1 eV, is highest (0.97) at −0.75 eV. It stays above half of that from −2.73 to −0.18 eV, which reaches beyond those 1.5 eV. Within 1.5 eV of the Fermi level it is lowest (0.23) at +0.05 eV.", "The remaining notes are on the crystal's structure and ground state.", "Only some starts reach its moments, and DFT often gives such a metal moments that the real one lacks, so this one's may not be real."]}, "run_times": {"this_property": ["Our DFT code, r²SCAN single point with density of states (16 atoms, 192 k-points, 1,176-point k-mesh for the density of states, spin-polarised): 58 s on 16 vCPUs (AMD EPYC)."]}}